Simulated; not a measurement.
{"formula": "Hf3.75Y1.25Ge4", "space_group": "Pnma", "property": "random alloy", "of": {"alloy": "(Hf1-xYx)5Ge4", "x": 0.25}, "method": {"name": "r²SCAN on a special quasirandom cell of 36 atoms, at 0 K and without the entropy of mixing", "program": "The DFT code, and icet 4.0 for the arrangement", "known_error": "We have no test on such alloys, and in our tests on eight alloys of two metals, the mixing energy missed the measured or fitted one by 17 meV per atom on average, and by 48 in Cu–Au."}, "notes": ["Y could take 3 kinds of site, and which it prefers wasn't sought."], "caution": "Some of these results are doubtful; see the notes after them.", "values": {"mixing_energy_meV_per_atom": 47.2, "interaction_parameter_eV_per_shared_site": 0.453, "formation_energy_eV_per_atom": -0.774, "net_spin_moment_μB_per_atom": 0.0, "density_g_per_cm3": 9.98, "volume_Å3_per_atom": 19.81, "volume_above_vegards_law_percent": 0.2}, "structure": {"cell": {"a": 7.102, "b": 13.838, "c": 7.322}, "sites": [[{"Hf": 0.75, "Y": 0.25}, "4c", 0.2451, 0.25, -0.0002], [{"Hf": 0.75, "Y": 0.25}, "8d", 0.073, 0.1084, 0.3262], [{"Hf": 0.75, "Y": 0.25}, "8d", 0.0803, 0.6108, 0.1729], ["Ge", "4c", 0.1169, 0.25, 0.6331], ["Ge", "4c", 0.3739, 0.25, 0.365], ["Ge", "8d", 0.2469, 0.0407, 0.9996]], "relaxed_in": "r²SCAN", "starting_structure": "one between the relaxed Hf5Ge4 and Y5Ge4, both begun in the structure of Hf5Ge4, which is a calculated one from the Materials Project"}, "ground_state": {"method": "r²SCAN", "program": "dft", "energy_above_hull_meV_per_atom": 75}, "notes_on_the_results": {"notes": ["The cell didn't keep the structure that is given, since it was strained by 7%, so its values are those of a distorted form.", "Y5Ge4 relaxes far from this structure, into space group Cmce, and the mixing energy and Vegard's law are taken from that form.", "By a learned potential, Y5Ge4 would distort in this structure and gain 2 meV per atom. Its energy and volume leave that out, while the alloy's cell was free to distort, so the mixing energy may be too low, and the departure from Vegard's law may be the distortion's.", "Among measured and predicted phases the hull is of Y2Hf3Ge4 (P2_1/c) and Hf5Ge4 (Pnma), and lies 28 meV per atom below those end members.", "The mixing energy takes the end members on the cell's own k-points, and would be 47.2 meV per atom with them on their usual meshes. In our tests on small cells of metals, the k-points left errors of up to 4 meV per atom in the mixing energy.", "Neither end member was found to have moments, and the cell was started with parallel spins on Hf. Another cell, which was started without spin, gave a mixing energy of 47.2 meV per atom, at x = 0.25. No other start was tried, so a lower state may exist.", "The cell ended with next to no moment.", "The structure is the supercell's average, in Hf5Ge4's symmetry, and the atoms lie up to 0.49 Å from its sites. A learned potential took the relaxation's first steps, and DFT finished it.", "The formation energy is relative to hcp Hf, hcp Y (ferromagnetic in r²SCAN, unlike the real metal; the moments lower that metal by about 40 meV per Y atom) and diamond Ge."]}, "run_times": {"this_property": ["The learned potential PET-MAD, first guess at the structure, which DFT may not use, 2 runs (36 atoms): 13 s each on 4 vCPUs.", "r²SCAN single point, 5 runs (36 atoms): from 55 s (48 k-points, light settings) to 3.6 min (48 k-points, spin-polarised, light settings) on 4 vCPUs, summing to 12 min.", "r²SCAN relaxation (36 atoms, 64 k-points, 6 steps): 3.7 min on 4 vCPUs (Intel Xeon 6975P-C).", "r²SCAN single point with band energies (36 atoms, 64 k-points, bands at 85 k-points): 7.4 min on 4 vCPUs (Intel Xeon Platinum 8488C).", "r²SCAN single point with density of states (36 atoms, 32 k-points, 256-point k-mesh for the density of states): 95 s on 16 vCPUs (AMD EPYC).", "r²SCAN+SOC single point with density of states (36 atoms, 32 k-points, 256-point k-mesh for the density of states): 5.1 min on 16 vCPUs (AMD EPYC).", "r²SCAN single point, 15 runs: from 14 s (36 atoms, 18 k-points, spin-polarised) to 4.1 min (36 atoms, 140 k-points) on 16 vCPUs, summing to 17 min.", "r²SCAN relaxation, 11 runs (36 atoms): from 34 s (48 k-points, 4 steps) to 25 min (64 k-points, spin-polarised, 7 steps) on 16 vCPUs, summing to 62 min.", "r²SCAN single point with band energies (18 atoms, 5×5×5 k-mesh, bands at 122 k-points): 14 s on 16 vCPUs (AMD EPYC).", "The learned potential PET-OMat, relaxations of the shaken end members, with the choice of their supercell (36 atoms): 40 s on 4 vCPUs (AMD EPYC).", "icet and the learned potential PET-OMat, search for a special quasirandom structure, and its relaxation to start DFT from (36 atoms): 54 s on 4 vCPUs (AMD EPYC).", "r²SCAN relaxation, unconverged, 3 runs (36 atoms, 64 k-points): from 3.0 min (6 steps) to 34 min (spin-polarised, 7 steps) on 16 vCPUs, summing to 49 min.", "Together these used 38 vCPU-hours.", "Of these, the runs added for a random alloy's supercell (methods run: a learned potential, r²SCAN) used 36 vCPU-hours.", "A calculation may also rest on runs that weren't added for it.", "Its runs, timed or not, include those on its pure end members."]}}